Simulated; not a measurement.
{"formula": "Ru2TaGe", "space_group": "I4/mmm", "property": "magnetic moments under pressure", "method": {"name": "r²SCAN, from cells of slightly less and more volume with the shape and atoms relaxed, at 0 K", "program": "dft", "known_error": "In our tests of r²SCAN on three strongly magnetic metals, the net moment's fall with pressure was within 12% of the measured one in two of them, but three times too small in YFe₂, and in 29 crystals whose d ln m/d ln V was 1 or more, another meta-GGA found no magnetic order in half, and typically differed by a factor of two in the rest."}, "notes": ["The values leave out spin–orbit coupling.", "The remaining notes are on the crystal's structure and ground state.", "The magnetic orders were compared without spin–orbit coupling, which is strong on Ru, and can change which is lowest.", "r²SCAN can give a metal moments that are too large, or that the real one lacks, and can choose the wrong order."], "caution": "Some of these results are doubtful; see the notes after them.", "structure": {"cell": {"a": 4.445, "c": 5.963}, "sites": [["Ru", "4d", 0, 0.5, 0.25], ["Ta", "2a", 0, 0, 0], ["Ge", "2b", 0, 0, 0.5]], "relaxed_in": "r²SCAN", "starting_structure": "a calculated one from the Materials Project"}, "values": {"log_moment_slope_with_log_volume": 1.08, "hydrostatic_bulk_modulus_GPa": 251}, "ground_state": {"method": "r²SCAN", "program": "dft", "energy_above_hull_meV_per_atom": 77, "magnetic_order": "ferromagnetic", "kind_of_order_is_decided_in_this_method": false}, "notes_on_the_results": {"notes": ["With 2% less and more volume (steps of 0.02 in ln V), and the shape and atoms relaxed, in the same magnetic order, the pressure changes by +5.26 and −4.78 GPa, which is a bulk modulus of 251 GPa. Each 1% of volume changes a by 0.35% and c by 0.29%.", "The integral of the spin density's size, which is 0.26 μB per atom, changes by −2.16% when squeezed and by +2.15% when stretched, so d ln m/d ln V is 1.08. The net moment changes by −0.012 and +0.009 μB per formula unit.", "Its elastic constants didn't settle whether the structure is mechanically stable, and these results are for it with its symmetry kept.", "The remaining notes are on the crystal's structure and ground state.", "The crystal's relaxation began in space group Fm-3m with 4 atoms in the primitive cell, and didn't keep that symmetry.", "Another structure of this formula, one from OQMD in space group I4/mmm too, with much the same sites, lies 44 meV per atom below the crystal.", "The magnetic order is undecided, since the lowest states are too close to rank with confidence."]}, "run_times": {"this_property": ["r²SCAN relaxation in a fixed cell, 7 runs (8 atoms, 720 k-points, spin-polarised, 1 step): 9 to 38 s each on 16 vCPUs (Intel Xeon), summing to 2.2 min."]}}